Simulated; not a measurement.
{"formula": "TiVMo14", "space_group": "Cmmm", "property": "orbital make-up of the electronic states", "method": {"name": "r²SCAN, with Löwdin's projections of the states", "program": "our DFT code", "known_error": "In our tests on 61 crystals, our DFT code and VASP agreed within 0.05 eV on a centre and 1 point on a share nine times in ten, but another choice of orbitals often changes a share by 10 to 60% of itself, and typically moves a centre by 0.1 eV, or by 0.3 for an early metal's d and 0.7 for a metal's p."}, "notes": ["Our DFT code projects the states on free atoms' orbitals, made orthogonal by Löwdin's method, and our own script averages over energy, so counts and shares are approximate.", "A shell's centre is the mean energy of the middle 80% of its filled states, over all its element's atoms, and its marks are the means around their 10% and 90% points. Its count includes its share of the bonds, so a formally empty shell has one too.", "Energies are from the Fermi level, and states are counted down to −17 eV. A shell may have gaps between its marks, so its centre is a mean and needn't be a level. Weight in a distant band can pull a mark far out, and the centre too.", "Densities of states are of both spins, and are converged to about 5%, except beside narrow peaks and in dips. Those at the Fermi level are averaged over about 0.1 eV, so beside a steep edge they take in its tail.", "The rest of the states lies in shells that aren't named, such as most elements' outer s, or in no orbital, as between the atoms. Most metals' empty p shells aren't projected on, so their neighbours' counts and shares take in part of that weight."], "structure": {"cell": {"a": 6.281, "b": 8.887, "c": 8.876}, "sites": [["Ti", "2a", 0, 0, 0], ["V", "2b", 0.5, 0, 0], ["Mo", "2c", 0.5, 0, 0.5], ["Mo", "2d", 0, 0, 0.5], ["Mo", "4e", 0.25, 0.25, 0], ["Mo", "4f", 0.25, 0.25, 0.5], ["Mo", "8n", 0, 0.2498, 0.2477], ["Mo", "8o", 0.2518, 0, 0.2506]], "relaxed_in": "r²SCAN", "starting_structure": "a calculated one from the Alexandria database"}, "values": {"filled_shells": {"Ti 3d": {"electrons_per_atom": 2.8, "centre_eV": -1.8, "lower_mark_eV": -3.8, "upper_mark_eV": -0.5}, "V 3d": {"electrons_per_atom": 3.8, "centre_eV": -1.79, "lower_mark_eV": -3.7, "upper_mark_eV": -0.6}, "Mo 4d": {"electrons_per_atom": 5.2, "centre_eV": -2.76, "lower_mark_eV": -4.6, "upper_mark_eV": -1.0}}, "states_at_the_fermi_level_per_eV_per_atom": 0.51, "mean_states_per_eV_per_atom_in_ranges_from_the_fermi_level": {"−1.5 to 0 eV": 0.83, "−0.3 to 0 eV": 0.46, "0 to 0.3 eV": 0.6, "0 to 1.5 eV": 0.83}, "shares_at_the_fermi_level_percent": {"Mo 4d": 73, "V 3d": 7, "Ti 3d": 5, "the rest": 15}, "states_at_the_fermi_level_per_eV_per_atom_of_its_element": {"Ti 3d": 0.38, "V 3d": 0.56, "Mo 4d": 0.43}}, "ground_state": {"method": "r²SCAN", "program": "our DFT code", "energy_above_hull_meV_per_atom": 11, "magnetic_order": "none"}, "notes_on_the_results": {"notes": ["Within 1.5 eV of the Fermi level the density of states, per eV and atom and averaged over about 0.1 eV, is highest (1.50) at the lower end of that range. Within 1.5 eV of the Fermi level it is lowest (0.44) at −0.20 eV."]}, "run_times": {"this_property": ["Our DFT code, r²SCAN single point with density of states (16 atoms, 196 k-points, 1,352-point k-mesh for the density of states): 53 s on 16 vCPUs (AMD EPYC)."]}}